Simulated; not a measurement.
{"step": "CH3CH(CH3)OH* → CH3C(CH3)OH* + H*", "covered_by": "CH2CHCHCH2*, 2 in the cell, or 1.8 a nm²", "face": "Mo(110)", "about": "Part of a network of reactions for the thermal atomic layer deposition of Mo on itself. The slab was cut from the crystal at rev-vdW-DF2's lattice (a = 3.149 Å), and is 6.7 Å thick, with its lowest 50% of atoms held. In rev-vdW-DF2's tests of this slab with Cl, CO and an adatom, a finer k-mesh than the energies' moved an energy of adsorption by up to 0.03 eV (1.5%), a wider cell (where the site was the same) by 0.02 eV (0.8%), and more held layers by 0.02 eV (0.9%), where the percentages are of those energies' mean size. ", "method": "Plane-wave PAW DFT in our DFT code. rev-vdW-DF2 made the structures and vibrations, from starts that learned potentials proposed, and r²SCAN+rVV10, optB88-vdW and RPBE are single points on those structures. optB88-vdW is close kin to rev-vdW-DF2, so their agreement shows little. RPBE has no dispersion, so it binds large fragments too weakly, to the slab and to each other. A star marks what is adsorbed. Energies are electronic, with no zero-point energy unless they say so. PET-MAD ran with D3 dispersion. The slab is Mo64, with its lowest 32 atoms held, in a cell of 1.12 nm² by 25 Å, with a dipole correction. Its k-mesh is 2×2 shifted for structures and 3×3 for energies, which are extrapolated from a Gaussian smearing of 0.2 eV. Each energy had a search for lower electronic states. rev-vdW-DF2's also tested for a magnet, and the other methods have spin only where it found one. In a bond or a structure the slab's atoms are marked (s) and the layer's (l), and z is from the slab's highest atom under the layer alone. Atoms count as bonded within 1.22 times the sum of their covalent radii plus 0.1 Å, and hollows of different stacking aren't told apart. Wavenumbers are with the slab held still, so by the reduced mass the stretch of a bond to one of its atoms is too low, by up to about half where that atom is much the lighter. The layer is held still too, so the stretch of a heavy atom's bond to one of its light atoms can be several times too low. The layer's copies are spectators, and whatever the equation names is added to them. Every structure has that same count, which stay whole on the slab but are arranged anew, and its energy is taken against the layer alone, as its own search arranged it, which needn't be the lowest way. What is added can squeeze the spectators into the rest of a small cell, which can cost more than on a wide face at this coverage. Only a metal atom that is added, bare or in a complex, may bond to spectators, and not if one of its ligands is their like. Any other bond to one counts as another species, and so as another step. Whether such a layer would form, or last at a process's temperature, isn't tested here. Each reactant and product is at its lowest found, in a cell of its own with the whole layer.", "the_layer_alone_in_rev-vdW-DF2": {"copies_by_their_bonds": {"C to 2 Mo (×4); H to 1 Mo": 1, "C to 1 Mo; C to 2 Mo (×2); C to 3 Mo; H to 1 Mo (×2)": 1}}, "search": "The learned potential PET-MAD began 18 scans and 40 guesses with the bonds half made, tried tops in 112 further arrangements of the spectators, and refined the lowest. DFT tried 3 of its lowest paths, and a lower one may exist. Moves between sites, of the spectators too, are taken to be faster than the step.", "known_errors": ["Against 15 barriers of small molecules on Ru, Rh, Ir and NiAl, derived from measurements (three are those of functionals that match molecular beams, one of them RPBE), the mean absolute error was 0.41 eV (46% of the mean size) in rev-vdW-DF2, 0.50 (55%) in r²SCAN+rVV10, 0.35 (39%) in optB88-vdW and 0.16 (18%) in RPBE. On average rev-vdW-DF2 put the 7 from the gas 0.56 eV (77%) too low, the 5 splittings on the surface 0.29 eV (31%) too low and the 3 recombinations 0.28 eV (22%) too high. In rev-vdW-DF2, 29 differences between them of over 0.2 eV (0.87 on average) were 58% off, and 86% had the right sign. So rev-vdW-DF2 missed our pass mark (0.2 eV and 25%, with differences under 50% off and 85% right in sign). RPBE met it. Trends between faces are barely tested. No measured case had a halogen, a precursor or a large ligand, or was on Mo or a silicide.", "That check is of clean faces. Among spectators only two values were checked, water's binding among O on Ru and CO's barrier to burning among O on Rh (with 0.44 of a layer, against the measured 0.5), and the mean absolute error was 0.18 eV (20% of the mean size) in rev-vdW-DF2, 0.33 (37%) in r²SCAN+rVV10, 0.18 (21%) in optB88-vdW and 0.27 (30%) in RPBE. These are too few for a pass.", "A lower arrangement may exist. A fragment that is no step's reactant has seldom had such a start.", "Of 161 random states and tops on covered faces, a search twice as long from another seed found one lower by over 0.1 eV for 29 (18%), by 1.12 eV at most, and only a higher one for 25. It found one for 1 of the 2 that had none.", "In 14 random cases with no spin in the narrower cells, VASP's r²SCAN+rVV10 gave the saddles' heights over their two ends within 0.008 eV of this program's on average (1.0% of their mean size), and 0.04 eV at worst."], "outcome": "The top is a saddle that was converged on DFT's forces, with a negative curvature along its mode. DFT relaxations from its two sides gave the structures before and after it. Those could stop at 0.05 eV/Å, so either may be a shelf and no true minimum.", "top_above_the_reactants_eV": {"covered": {"rev-vdW-DF2": 0.94, "r²SCAN+rVV10": 1.01, "optB88-vdW": 0.97, "RPBE": 1.15, "range": "0.21 eV, 21% of their mean size (0.07 eV without RPBE)"}, "clean": {"rev-vdW-DF2": 0.88, "r²SCAN+rVV10": 0.92, "optB88-vdW": 0.95, "RPBE": 1.1}}, "top_above_the_free_molecule_eV": {"covered": {"rev-vdW-DF2": 0.14, "r²SCAN+rVV10": 0.05, "optB88-vdW": 0.1, "RPBE": 1.33, "range": "1.28 eV, 316% of their mean size (0.09 eV without RPBE)", "signs": "agree"}, "clean": {"rev-vdW-DF2": -0.15, "r²SCAN+rVV10": -0.27, "optB88-vdW": -0.13, "RPBE": 0.97}}, "rise_of_the_top_from_the_clean_face_eV": {"rev-vdW-DF2": 0.28, "r²SCAN+rVV10": 0.33, "optB88-vdW": 0.22, "RPBE": 0.36, "range": "0.14 eV, 47% of their mean size (0.11 eV without RPBE)", "signs": "agree"}, "rates": {"about": "By transition-state theory, at kT/h over the highest in free energy of the top and the two sides, with no tunnelling, diffusion or count of equivalent paths. Where two fragments meet, a constant is per site, and is to be multiplied by both coverages. The adsorbate's atoms vibrate harmonically on a rigid slab, with imaginary modes and those under 50 cm⁻¹ raised to that, which understates the entropy of what is loosely bound. They leave out the layer's own vibrations and the entropy of its arrangements. The products apart have no energy here, so no rise to them is counted.", "°C": [200, 300, 400], "forward": {"rev-vdW-DF2_zero_point_change_to_the_top_eV": -0.19, "rev-vdW-DF2_prefactor_over_the_top_at_300_°C_per_s": "2.1e+12", "log10_rate_constant_per_s": {"rev-vdW-DF2": [4.3, 5.8, 6.8], "r²SCAN+rVV10": [3.6, 5.2, 6.3], "optB88-vdW": [3.9, 5.4, 6.5], "RPBE": [2.0, 3.9, 5.2], "range": [2.3, 1.9, 1.6], "range_without_RPBE": [0.7, 0.6, 0.5]}}, "from_the_gas": {"about": "Of an ideal gas that is trapped at every collision, and then either leaves or takes this step, on 15 sites a nm². It assumes a free way to where the path begins, which may be a ready hole in the layer, so the real chance may be orders of magnitude lower.", "collisions_per_site_and_s_at_10_Pa": [10000.0, 9500.0, 8700.0], "log10_chance_per_collision_if_the_way_in_is_free": {"rev-vdW-DF2": [-4.6, -4.5, -4.4], "r²SCAN+rVV10": [-3.7, -3.7, -3.7], "optB88-vdW": [-4.2, -4.1, -4.1], "RPBE": [-17.3, -15.0, -13.3], "range": [13.6, 11.3, 9.6], "range_without_RPBE": [0.9, 0.8, 0.7]}}}, "in_rev-vdW-DF2": {"apart": {"CH3CH(CH3)OH*": "O to 2 Mo", "H*": "H to 3 Mo"}, "along_the_path": {"before": {"eV_against_the_top_on_the_structures_mesh": -0.85, "parting_C5–H6_Å": 1.11, "bonded": "O to 1 Mo"}, "top": {"eV_against_the_top_on_the_structures_mesh": 0.0, "parting_C5–H6_Å": 1.5, "bonded": "C to 1 Mo; H to 1 Mo; O to 1 Mo"}, "after": {"eV_against_the_top_on_the_structures_mesh": -1.09, "parting_C5–H6_Å": 2.58, "bonded": "C to 1 Mo; H to 3 Mo; H to 1 Mo; O to 1 Mo"}}, "at_the_top": {"bonds_to_the_slab_Å": {"C5–Mo(s)": [2.58], "H6–Mo(s)": [1.82], "O11–Mo(s)": [2.26]}, "own_bonds_Å": {"C1–C5": 1.52, "C5–C7": 1.52, "C5–O11": 1.47}, "bader_charge_e": -0.42, "bader_charges_e": {"C1": 0.02, "C5": 0.25, "C7": 0.03, "O11": -1.08}, "work_function_eV": {"the_layer_alone": 3.86, "with_it": 3.44}, "wavenumbers_cm-1": "1080i 67 96 111 182 216 239 251 294 384 413 472 502 573 743 887 915 969 1046 1070 1114 1253 1329 1347 1383 1407 1426 1433 1749 2846 2896 2907 2969 3002 3013 3319", "to_the_nearest_spectators_Å": ["H3–H(l) 2.26", "H4–H(l) 2.40"], "structure_Å": "C1 0.00 0.00 3.42; H2 0.39 -0.42 4.37; H3 -0.84 -0.62 3.08; H4 -0.39 1.01 3.62; C5 1.11 0.06 2.38; H6 0.06 0.32 1.35; C7 2.28 0.86 2.93; H8 2.05 1.93 2.95; H9 2.52 0.52 3.96; H10 3.19 0.72 2.32; O11 1.59 -1.30 2.15; H12 0.83 -1.94 2.20; Mo(s) 1.05 0.89 -0.06; Mo(s) 2.04 -1.68 -0.04; H(l) -2.96 -0.17 2.42; H(l) -1.32 3.00 2.64"}}, "notes": ["In RPBE the reactant lies above the free molecule at this structure, so barriers and rates from that state mean little there."], "doubts": ["The barrier to getting through the layer from the gas has no estimate here, and may be what limits this step."], "run_times": ["a search for a fragment's layers with the learned potential PET-MAD (114 atoms): 840 s on 16 vCPUs (AMD EPYC).", "anneals by molecular dynamics, and relaxations with a learned potential, and not DFT (84 atoms): 120 s on one shared H100.", "relaxations with a learned potential, and not DFT (84 atoms): 2 s on one shared H100.", "rev-vdW-DF2 relaxation of a slab in our DFT code, 5 runs (84 atoms): 75 to 233 s each on 16 vCPUs (AMD EPYC, Intel Xeon).", "rev-vdW-DF2 single point on a slab in our DFT code, with a search for lower electronic states, 3 runs (84 to 96 atoms): 36 to 487 s each on 16 vCPUs (AMD EPYC, Intel Xeon).", "a search for a fragment's poses with the learned potential PET-MAD (76 atoms): 435 s on 16 vCPUs (AMD EPYC).", "a search for a step's saddles with the learned potential PET-MAD, 2 runs (76 to 96 atoms): 716 to 1,652 s each on 16 vCPUs (AMD EPYC, Intel Xeon).", "a search for a fragment's poses among spectators with the learned potential PET-MAD (96 atoms): 666 s on 16 vCPUs (Intel Xeon).", "rev-vdW-DF2 search for a saddle and its ends in our DFT code, with the learned potential PET-MAD choosing the steps (96 atoms): 1,133 s on 16 vCPUs (Intel Xeon).", "r²SCAN+rVV10 single point on a slab in our DFT code, with a search for lower electronic states, 2 runs (84 to 96 atoms): 152 to 217 s each on 16 vCPUs (AMD EPYC).", "optB88-vdW single point on a slab in our DFT code, with a search for lower electronic states, 2 runs (84 to 96 atoms): 85 to 94 s each on 16 vCPUs (AMD EPYC).", "RPBE single point on a slab in our DFT code, with a search for lower electronic states, 2 runs (84 to 96 atoms): 46 to 49 s each on 16 vCPUs (AMD EPYC).", "rev-vdW-DF2 force constants of an adsorbate by finite differences in our DFT code, 2 runs (96 atoms): 1,340 to 1,748 s each on 16 vCPUs (Intel Xeon)."]}